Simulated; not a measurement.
{"formula": "Nb2GaC", "space_group": "P6_3/mmc", "property": "phonon-limited electrical resistivity", "method": {"name": "Harmonic phonons and their coupling to the electrons by linear response in r²SCAN, without spin–orbit coupling, and then the Boltzmann equation, whose result our own script scales to the converged plasma energy", "program": "dft", "known_error": "In our tests it gave 0.35 to 1.6 times the measured resistivities of 37 compounds, and typically 0.85 times."}, "notes": ["The mesh of phonons stands for a supercell 13 Å wide. The electrons' smearing of 0.4 eV, with which the phonons were calculated, can hide a weak charge-density wave.", "The resistivity that is given without an axis is the inverse of the conductivity's mean over directions, the mean free path is a mean too, and the plasma energy a root mean square.", "The wire is a square one along the best of three directions at right angles, whose walls scatter every electron diffusely. Wires in other directions may differ: in our two tests on cubic metals, they gave up to 7% more in NiAl, and about twice as much in ReO₃.", "In our tests on 20 superconductors, λ in r²SCAN was typically 1.5 times the value inferred from experiment."], "structure": {"cell": {"a": 3.139, "c": 13.551}, "sites": [["Nb", "4f", "1/3", "2/3", 0.59], ["Ga", "2c", "1/3", "2/3", 0.25], ["C", "2a", 0, 0, 0]], "relaxed_in": "r²SCAN", "starting_structure": "a calculated one from the Materials Project"}, "values": {"resistivity_300K_microohm_cm": 24, "resistivity_by_axis_300K_microohm_cm": {"a": 19, "c": 52}, "resistivity_rise_300K_percent_per_K": 0.4, "resistivity_77K_microohm_cm": 2.9, "resistivity_of_8nm_wire_along_best_of_three_axes_300K_microohm_cm": 29, "current_weighted_mean_free_path_300K_nm": 6.0, "drude_lifetime_300K_fs": 9.8, "electronic_thermal_conductivity_by_wiedemann_franz_300K_W_per_m_K": 31, "plasma_energy_eV": 4.6, "plasma_energy_by_axis_eV": {"a": 5.2, "c": 3.0}, "root_mean_square_fermi_speed_1e6_m_per_s": 0.51, "states_of_both_spins_at_fermi_level_per_eV_per_atom": 0.45, "electron_phonon_coupling_lambda": 0.43, "transport_electron_phonon_coupling": 0.48, "phonon_energy_below_which_half_of_the_transport_coupling_lies_meV": 23, "phonon_energy_below_which_half_of_the_resistivity_at_77K_lies_meV": 15}, "ground_state": {"method": "r²SCAN", "program": "dft", "energy_above_hull_meV_per_atom": 0, "magnetic_order": "none"}, "notes_on_the_results": {"notes": ["In μΩ cm, the resistivity is 1207 times the transport coupling, λ_tr, over the square of the plasma energy in eV, times 0.89 for how fully 300 K excites the phonons, and times 0.97 for the rest: the current favours the states that scatter least, and the bands change within kT of the Fermi level. The rise with temperature and the value at 77 K are by Ziman's formula, which at 77 K lay 10 to 80% above the full Boltzmann equation in our tests.", "The mean free path isn't scaled to the converged plasma energy, and its convergence with the mesh for the Fermi surface wasn't checked. With an eighth of the points on the mesh for the Fermi surface, the resistivity comes out 1% lower, and the wire's differs by 2%. The full mesh's density of states is within 3% of the converged one. The phonons' own mesh wasn't refined. The phonons were calculated directly at only some of the wavevectors that would double the primitive cell, so an instability there could be missed. They are only interpolated at q = (0, 0, 0.5) and q = (0.5, 0, 0.5) in the reciprocal axes of the cell that is given."]}, "run_times": {"this_property": ["r²SCAN single point, 2 runs (8 atoms): 6 s (128 k-points) and 11 s (1,024 k-points) on 4 vCPUs (AMD EPYC).", "r²SCAN relaxation (8 atoms, 432 k-points, 3 steps): 9 s on 4 vCPUs (AMD EPYC).", "r²SCAN DFPT electron–phonon coupling with its ground state, Boltzmann resistivity and Eliashberg equations (8 atoms, 432 k-points, 16-point q-mesh, 8,192-point fine k- and q-mesh): 19 min on 60 vCPUs (Intel Xeon).", "Together these used 19 vCPU-hours."]}}